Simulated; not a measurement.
{"formula": "Y3Co2In", "space_group": "P4/mmm", "property": "electric field gradients and quadrupole couplings", "method": {"name": "r²SCAN", "program": "dft", "known_error": "In our tests on 74 crystals, none a known magnet or with a U, 83 quadrupole couplings lay typically 10% from the measured ones, but small ones can be far off, and in four salts with nearly degenerate d orbitals Fe's Mössbauer splittings were mostly 1.6 to 3 times too large."}, "notes": ["The gradients are for atoms at rest. Vzz is the tensor's principal value of largest size. A coupling is the size of eQVzz/h, for the isotope's tabulated quadrupole moment Q (Stone, IAEA, INDC(NDS)-0833, 2021). A site's number counts its element's sites in the structure's order.", "Spin–orbit coupling is left out, which can move the gradients at and beside In. In our tests it moved some heavy elements' by next to nothing, and Bi's in Bi₂Se₃ by over half.", "The gradients are those of the magnetic state, whose order, uneven filling of the orbitals or slight distortion can give a site a gradient or an asymmetry that the structure's symmetry forbids. Where it makes a site's atoms differ, the largest is given. An NQR line leaves out the hyperfine field of that order, which would split it.", "The remaining notes are on the crystal's structure and ground state.", "r²SCAN puts the magnetic metals Cr, Fe and Co too low in energy beside many of their compounds, so one that has been made can seem unstable, most of all where that element is among its competing phases.", "r²SCAN can give a metal moments that are too large, or that the real one lacks, and can choose the wrong order."], "caution": "Some of these results are doubtful; see the notes after them.", "values": {"sites": {"Y1": {"Vzz_1e21_V_per_m2": -0.29, "asymmetry": 0.0}, "Y2": {"Vzz_1e21_V_per_m2": 1.57, "asymmetry": 0.0}, "Co": {"Vzz_1e21_V_per_m2": 1.59, "asymmetry": 0.0, "isotope": "59Co", "quadrupole_coupling_size_MHz": 16.1, "highest_NQR_line_MHz": 3.45}, "In": {"Vzz_1e21_V_per_m2": -9.13, "asymmetry": 0.0, "Vzz_axis": "along c", "isotope": "115In", "quadrupole_coupling_size_MHz": 170, "highest_NQR_line_MHz": 28.4}}}, "structure": {"cell": {"a": 3.465, "c": 10.997}, "sites": [["Y", "1a", 0, 0, 0], ["Y", "2g", 0, 0, 0.3025], ["Co", "2h", 0.5, 0.5, 0.1587], ["In", "1d", 0.5, 0.5, 0.5]], "relaxed_in": "r²SCAN", "starting_structure": "a guess, made by putting other elements into a known structure and scaling its cell"}, "ground_state": {"method": "r²SCAN", "program": "dft", "energy_above_hull_meV_per_atom": 36, "magnetic_order": "ferromagnetic"}, "notes_on_the_results": {"notes": ["By Löwdin's projections, In's p orbital along the axis of Vzz holds 0.95 electrons, and the two across it 0.74 each on average. These counts move charge from anions to cations, so they compare only between sites with like neighbours, and to about 0.03 electron. In our tests such counts followed large changes of a gradient, but not always those of about 10%.", "At Y1, Y2 and Co, a coarser mesh of k-points may change the gradient by up to a quarter, or by 0.04 × 10²¹ V/m² where it is small."]}, "run_times": {"this_property": ["r²SCAN single point with electric field gradients, 2 runs (6 atoms, spin-polarised): 27 s (1,296 k-points) and 51 s (2,890 k-points) on 16 vCPUs (AMD EPYC).", "r²SCAN single point (6 atoms, 784 k-points, spin-polarised): 52 s on 4 vCPUs (AMD EPYC).", "Together these used 24 vCPU-minutes."]}}